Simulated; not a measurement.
{"formula": "C14H28CuN2O12S2", "space_group": "P-1", "property": "orbital make-up of the electronic states", "method": {"name": "r²SCAN+rVV10, with Löwdin's projections of the states", "program": "our DFT code", "known_error": "In our tests on 61 crystals, our DFT code and VASP agreed within 0.05 eV on a centre and 1 point on a share nine times in ten, but another choice of orbitals often changes a share by 10 to 60% of itself, and typically moves a centre by 0.1 eV, or by 0.3 for an early metal's d and 0.7 for a metal's p."}, "notes": ["Our DFT code projects the states on free atoms' orbitals, made orthogonal by Löwdin's method, and our own script averages over energy, so counts and shares are approximate.", "A shell's centre is the mean energy of the middle 80% of its filled states, over all its element's atoms, and its marks are the means around their 10% and 90% points. Its count includes its share of the bonds, so a formally empty shell has one too.", "What a shell has below the lowest energy that is counted, as in the 2s bands of N, O and F, is left out, so its count can be short.", "Energies are from the valence-band top, and states are counted down to −12 eV. A shell may have gaps between its marks, so its centre is a mean and needn't be a level. Weight in a distant band can pull a mark far out, and the centre too.", "The shares of the highest filled and the lowest empty state are means over any states that are degenerate with them. Those within 0.3 eV can differ, since a flatter band nearby can outweigh that state.", "The rest of the states lies in shells that aren't named, such as most elements' outer s, or in no orbital, as between the atoms. Most metals' empty p shells aren't projected on, so their neighbours' counts and shares take in part of that weight.", "The remaining notes are on the crystal's structure and ground state.", "r²SCAN binds monovalent Cu in oxides too weakly against divalent Cu and the metal, by about 0.1 eV for each Cu atom in our test against measurement. So it makes Cu₂O unstable against CuO and Cu, though the real one is stable.", "Without a U, the gap in r²SCAN+rVV10 of a compound with moments on an open d shell can be several times too narrow.", "r²SCAN+rVV10 can choose the wrong magnetic order, or give one to a crystal that really has none."], "caution": "The crystal's structure or ground state is in some doubt; see the notes after the results.", "structure": {"cell": {"a": 6.485, "b": 8.125, "c": 11.021, "alpha": 79.02, "beta": 76.04, "gamma": 72.86}, "sites": [["N", "2i", 0.3257, 0.5855, 0.81], ["H", "2i", 0.002, 0.5728, 0.5827], ["H", "2i", 0.0828, 0.2134, 0.6048], ["H", "2i", 0.1707, 0.6701, 0.8314], ["H", "2i", 0.1564, 0.9826, 0.2974], ["H", "2i", 0.1586, 0.6801, 0.0918], ["H", "2i", 0.2445, 0.4203, 0.7161], ["H", "2i", 0.3014, 0.1387, 0.9021], ["H", "2i", 0.3511, 0.7747, 0.054], ["H", "2i", 0.3425, 0.4859, 0.8837], ["H", "2i", 0.3792, 0.9584, 0.8492], ["H", "2i", 0.4412, 0.6543, 0.8012], ["H", "2i", 0.4282, 0.2536, 0.4329], ["H", "2i", 0.4804, 0.9652, 0.385], ["H", "2i", 0.5219, 0.4314, 0.6716], ["Cu", "1a", 0, 0, 0], ["C", "2i", 0.0599, 0.778, 0.4335], ["C", "2i", 0.1078, 0.6578, 0.5378], ["C", "2i", 0.194, 0.8887, 0.3782], ["C", "2i", 0.2931, 0.6444, 0.5857], ["C", "2i", 0.3513, 0.5079, 0.6932], ["C", "2i", 0.3761, 0.8787, 0.4279], ["C", "2i", 0.4266, 0.7565, 0.5304], ["O", "2i", 0.0801, 0.1867, 0.1246], ["O", "2i", 0.14, 0.468, 0.122], ["O", "2i", 0.1897, 0.7941, 0.0773], ["O", "2i", 0.2481, 0.0554, 0.8711], ["O", "2i", 0.3768, 0.2742, 0.9718], ["O", "2i", 0.4013, 0.2062, 0.1922], ["S", "2i", 0.2459, 0.2854, 0.105]], "relaxed_in": "r²SCAN+rVV10", "starting_structure": "a measured one from the Crystallography Open Database"}, "values": {"filled_shells": {"N 2p": {"electrons_per_atom": 4.0, "centre_eV": -7.26, "lower_mark_eV": -9.7, "upper_mark_eV": -3.6}, "H 1s": {"electrons_per_atom": 0.6, "centre_eV": -6.2, "lower_mark_eV": -9.8, "upper_mark_eV": -2.6}, "Cu 3d": {"electrons_per_atom": 9.2, "centre_eV": -1.84, "lower_mark_eV": -4.6, "upper_mark_eV": -0.5}, "C 2p": {"electrons_per_atom": 2.9, "centre_eV": -4.19, "lower_mark_eV": -8.9, "upper_mark_eV": -0.5}, "O 2p": {"electrons_per_atom": 5.0, "centre_eV": -3.79, "lower_mark_eV": -7.9, "upper_mark_eV": -1.0}, "S 3p": {"electrons_per_atom": 1.2, "centre_eV": -6.45, "lower_mark_eV": -7.9, "upper_mark_eV": -4.3}}, "shares_within_0.3_eV_of_the_valence_band_top_percent": {"C 2p": 69, "Cu 3d": 19, "O 2p": 9, "H 1s": 1, "N 2p": 1, "the rest": 2}, "shares_within_0.3_eV_of_the_conduction_band_bottom_percent": {"Cu 3d": 70, "O 2p": 24, "H 1s": 1, "the rest": 6}, "shares_of_the_highest_filled_state_percent": {"C 2p": 84, "Cu 3d": 7, "O 2p": 6, "H 1s": 1, "N 2p": 1, "the rest": 1}, "shares_of_the_lowest_empty_state_percent": {"Cu 3d": 70, "O 2p": 24, "H 1s": 1, "the rest": 6}, "other_spins_edge_below_the_valence_band_top_eV": 0.01, "other_spins_edge_above_the_conduction_band_bottom_eV": 2.59, "top_and_bottom_have_opposite_spins": false}, "ground_state": {"method": "r²SCAN+rVV10", "program": "our DFT code", "energy_above_hull_meV_per_atom": 133, "magnetic_order": "ferromagnetic", "kind_of_order_is_decided_in_this_method": false}, "notes_on_the_results": {"notes": ["The remaining notes are on the crystal's structure and ground state.", "The magnetic order is undecided, since the lowest states are too close to rank with confidence."]}, "run_times": {"this_property": ["Our DFT code, r²SCAN+rVV10 single point with density of states (59 atoms, 48 k-points, 432-point k-mesh for the density of states, spin-polarised): 12 min on 16 vCPUs (AMD EPYC)."]}}